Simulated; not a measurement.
{"formula": "Sc5Ni4In", "space_group": "P4/mmm", "property": "orbital make-up of the electronic states", "method": {"name": "r²SCAN, with Löwdin's projections of the states", "program": "our DFT code", "known_error": "In our tests on 61 crystals, our DFT code and VASP agreed within 0.05 eV on a centre and 1 point on a share nine times in ten, but another choice of orbitals often changes a share by 10 to 60% of itself, and typically moves a centre by 0.1 eV, or by 0.3 for an early metal's d and 0.7 for a metal's p."}, "notes": ["Our DFT code projects the states on free atoms' orbitals, made orthogonal by Löwdin's method, and our own script averages over energy, so counts and shares are approximate.", "A shell's centre is the mean energy of the middle 80% of its filled states, over all its element's atoms, and its marks are the means around their 10% and 90% points. Its count includes its share of the bonds, so a formally empty shell has one too.", "Energies are from the Fermi level, and states are counted down to −12 eV, or −17 for Sc 3d, In 5s and In 5p. A shell may have gaps between its marks, so its centre is a mean and needn't be a level. Weight in a distant band can pull a mark far out, and the centre too.", "Densities of states are of both spins, and are converged to about 5%, except beside narrow peaks and in dips. Those at the Fermi level are averaged over about 0.1 eV, so beside a steep edge they take in its tail.", "The rest of the states lies in shells that aren't named, such as most elements' outer s, or in no orbital, as between the atoms. Most metals' empty p shells aren't projected on, so their neighbours' counts and shares take in part of that weight.", "The d shell of Sc is wide enough to take in part of the neighbours' states, so its weight in the filled states and at the Fermi level can be too high.", "These states are calculated without spin–orbit coupling, which would split In 5p."], "values": {"filled_shells": {"Sc 3d": {"electrons_per_atom": 1.9, "centre_eV": -2.12, "lower_mark_eV": -3.8, "upper_mark_eV": -0.4}, "Ni 3d": {"electrons_per_atom": 8.9, "centre_eV": -2.13, "lower_mark_eV": -2.9, "upper_mark_eV": -1.2}, "In 5s": {"electrons_per_atom": 1.2, "centre_eV": -5.8, "lower_mark_eV": -8.2, "upper_mark_eV": -2.5}, "In 5p": {"electrons_per_atom": 2.5, "centre_eV": -2.55, "lower_mark_eV": -6.3, "upper_mark_eV": -0.6}}, "states_at_the_fermi_level_per_eV_per_atom": 0.64, "mean_states_per_eV_per_atom_in_ranges_from_the_fermi_level": {"−1.5 to 0 eV": 0.63, "−0.3 to 0 eV": 0.63, "0 to 0.3 eV": 0.62, "0 to 1.5 eV": 0.94}, "shares_at_the_fermi_level_percent": {"Sc 3d": 45, "Ni 3d": 28, "In 5p": 5, "the rest": 22}, "states_at_the_fermi_level_per_eV_per_atom_of_its_element": {"Sc 3d": 0.58, "Ni 3d": 0.45, "In 5s": 0.027, "In 5p": 0.3}}, "structure": {"cell": {"a": 3.156, "c": 17.006}, "sites": [["Sc", "1a", 0, 0, 0], ["Sc", "2g", 0, 0, 0.1843], ["Sc", "2g", 0, 0, 0.3677], ["Ni", "2h", 0.5, 0.5, 0.0911], ["Ni", "2h", 0.5, 0.5, 0.276], ["In", "1d", 0.5, 0.5, 0.5]], "relaxed_in": "r²SCAN", "starting_structure": "a calculated one from the Alexandria database"}, "ground_state": {"method": "r²SCAN", "program": "our DFT code", "energy_above_hull_meV_per_atom": 13, "magnetic_order": "none"}, "notes_on_the_results": {"notes": ["Within 1.5 eV of the Fermi level the density of states, per eV and atom and averaged over about 0.1 eV, is highest (1.74) at +1.20 eV. It stays above half of that from +0.73 to +1.38 eV. Within 1.5 eV of the Fermi level it is lowest (0.43) at −0.85 eV."]}, "run_times": {"this_property": ["Our DFT code, r²SCAN single point with density of states (10 atoms, 363 k-points, 1,764-point k-mesh for the density of states): 18 s on 16 vCPUs (AMD EPYC)."]}}